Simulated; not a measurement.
{"formula": "CrVW2O8", "space_group": "Cmmm", "property": "lattice thermal conductivity", "of": {"temperature_K": 300}, "method": {"name": "harmonic phonons by finite displacements in r²SCAN+U", "program": "Our DFT code for the forces and phonopy 4.13 for the interpolation, with our own scripts for the force constants and sums", "known_error": "In our tests of r²SCAN, 11 of 136 crystals with a measured structure had an imaginary mode, and in 7 crystals whose lowest mode was at 20i to 73i cm⁻¹, VASP's lay within 9 cm⁻¹ of it."}, "notes": ["Wavevectors q are in the reciprocal axes of the conventional cell.", "The values leave out spin–orbit coupling.", "The remaining notes are on the crystal's structure and ground state.", "The gap in r²SCAN+U may be too narrow, but a U on Mo or W can also open a gap in a crystal that is really a metal.", "The magnetic orders were compared without spin–orbit coupling, which is strong on W, and can change which is lowest.", "r²SCAN+U can choose the wrong magnetic order, or give one to a crystal that really has none."], "caution": "Some of these results are doubtful; see the notes after them.", "structure": {"cell": {"a": 6.386, "b": 6.486, "c": 6.259}, "sites": [["Cr", "2a", 0, 0, 0], ["V", "2d", 0, 0, 0.5], ["W", "4l", 0, 0.5, 0.2485], ["O", "4i", 0, 0.3052, 0], ["O", "4j", 0, 0.3051, 0.5], ["O", "8o", 0.2013, 0, 0.2466]], "relaxed_in": "r²SCAN+U (U = 1 eV on Cr, 1 eV on V and 3 eV on W)", "starting_structure": "a calculated one, made by putting other elements into a structure from the Materials Project or the Crystallography Open Database and relaxing it with the learned potential PET-OMat"}, "values": {"conductivity_W_per_m_K": null}, "ground_state": {"method": "r²SCAN+U", "program": "our DFT code", "energy_above_hull_meV_per_atom": 0, "magnetic_order": "ferromagnetic"}, "notes_on_the_results": {"notes": ["No conductivity was calculated, since the Boltzmann equation needs every phonon to be real.", "There are imaginary modes at 4 of the 6 wavevectors that were calculated. The lowest calculated mode is 443i cm⁻¹ at q = (0, 0, 1/2). It has 92% of its kinetic energy on O. O moves furthest. So the crystal, as calculated, would distort at 0 K.", "In a magnet with a gap, an imaginary mode of over half the spectrum's highest frequency may mean that the electrons' calculated state is itself unstable, or nearly so, to another order of charges or orbitals. Its size may then be far off, and it needn't show that the real crystal distorts.", "The remaining notes are on the crystal's structure and ground state.", "The gap depends on the magnetic order: on the k-points of the final runs in r²SCAN+U, an order with opposed spins at +6.0 meV per Cr or V or W atom has a gap about 0.4 eV wider than the given order's.", "A U works against bonds between atoms of Mo or W, and favours moments in their place. In this crystal, atoms of Mo or W have moments, and their polyhedra share edges or faces. Not all such neighbours really bond. But if these do, their moments, their couplings and the gap may be false, and a form with shorter bonds may be more stable. An oxide may also seem much more stable than it is: of 36 with such moments, the U lowered the energy above the hull in 28, and by over 100 meV per atom in 11."]}, "run_times": {"this_property": ["Our DFT code, r²SCAN+U single point, 57 runs (spin-polarised): from 12 s (12 atoms, 512 k-points) to 3.4 min (24 atoms, 256 k-points) on 16 vCPUs (AMD EPYC), summing to 2.1 h.", "Our DFT code, PBEsol+U single point, 6 runs (12 atoms, spin-polarised): from 5 s (36 k-points, light settings) to 18 s (288 k-points) on 4 vCPUs (AMD EPYC), summing to 65 s.", "Our DFT code, PBEsol+U search for the lowest filling of the orbitals, 2 runs (12 atoms, 32 k-points, spin-polarised, light settings): 5 to 46 s each on 4 vCPUs (AMD EPYC).", "Our DFT code, PBEsol+U relaxation (12 atoms, 150 k-points, spin-polarised, 5 steps): 10 s on 16 vCPUs (AMD EPYC).", "Our DFT code, PBEsol+U single point with band energies (12 atoms, 300 k-points, bands at 156 k-points, spin-polarised): 15 s on 16 vCPUs (AMD EPYC).", "Our DFT code, PBEsol+U single point with band energies, 2 runs (12 atoms, 300 k-points, spin-polarised): 16 s (bands at 11 k-points) and 17 s (bands at 10 k-points) on 4 vCPUs (AMD EPYC).", "Our DFT code, PBEsol+U DFPT permittivity and Born charges with their ground state (12 atoms, 300 k-points, further k-points of its own for the field's response, spin-polarised): 1.8 min on 16 vCPUs (AMD EPYC).", "phonopy, phonon spectrum and thermal properties from given force constants (12 atoms): 2 s on 4 vCPUs (AMD EPYC).", "phonopy, phonon density of states from given force constants (12 atoms): 2 s on 4 vCPUs (AMD EPYC).", "Together these used 34 vCPU-hours."]}}